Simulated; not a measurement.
{"formula": "Li2InSbS4", "space_group": "P2/m", "property": "relaxed structure and formation energy", "method": {"name": "r²SCAN", "program": "dft", "known_error": "On compounds other than oxides and halides in our tests, it missed measured formation enthalpies by 0.06 eV per atom and volumes by 1.6% on average. Its competing phases and elements may have used any of our builds. Put on one zero, their energies agreed within 0.13 meV per atom in nine of ten, but about one magnetic run in fifty ended in another state."}, "notes": ["A learned potential took the relaxation's first steps, and DFT finished it. No distortion of lower symmetry was looked for, except any that an order of spins or orbitals brings, so the crystal may be unstable against one.", "The values with spin–orbit coupling rest on a further run, with no atom moved. All the others leave it out.", "The hull is built from a list of measured and predicted phases of these elements, in the same method. Most of those were relaxed by a learned potential and then loosely by DFT, which in a few left the potential's cell as it was.", "A label such as Li1 counts that element's sites, in the structure's order.", "Our list of phases has no other structure of this formula, so none was compared."], "caution": "Some of these results are doubtful; see the notes after them.", "structure": {"cell": {"a": 6.598, "b": 3.816, "c": 6.607, "beta": 109.35}, "sites": [["Li", "1a", 0, 0, 0], ["Li", "1e", 0.5, 0.5, 0], ["In", "1f", 0, 0.5, 0.5], ["Sb", "1g", 0.5, 0, 0.5], ["S", "2m", 0.2379, 0, 0.7452], ["S", "2n", 0.2407, 0.5, 0.2462]], "relaxed_in": "r²SCAN", "before_relaxation": {"source": "a calculated one from the Alexandria database", "space_group": "P2/m", "cell": {"a": 6.625, "b": 3.837, "c": 6.626, "beta": 109.44}, "sites": [["Li", "1a", 0, 0, 0], ["Li", "1e", 0.5, 0.5, 0], ["In", "1f", 0, 0.5, 0.5], ["Sb", "1g", 0.5, 0, 0.5], ["S", "2m", 0.2393, 0, 0.747], ["S", "2n", 0.2411, 0.5, 0.2446]]}}, "values": {"formation_energy_eV_per_atom": -0.9, "energy_above_hull_meV_per_atom": 60, "cohesive_energy_eV_per_atom": 3.39, "band_gap_eV": 0.88, "gap_is_direct": false, "least_direct_gap_eV": 1.74, "density_g_per_cm3": 4.01, "volume_Å3_per_atom": 19.62, "magnetic_order": "none", "formation_energy_with_spin_orbit_eV_per_atom": -0.896, "band_gap_with_spin_orbit_eV": 0.88, "least_direct_gap_with_spin_orbit_eV": 1.71, "dimensions_of_bonding": 3, "is_polar": false, "nearest_neighbours_Å": {"In–S": 2.65, "Li–S": 2.66, "Sb–S": 2.73}, "neighbours": {"Li1": "6 S at 2.66 Å [LiS₆ octahedron]", "Li2": "6 S (2 at 2.72 and 4 at 2.75 Å) [LiS₆ octahedron]", "In": "6 S (4 at 2.65 and 2 at 2.66 Å) [InS₆ octahedron]", "Sb": "6 S at 2.73 Å [SbS₆ octahedron]", "S1": "2 In at 2.65 Å, 3 Li (1 at 2.66 and 2 at 2.75 Å) and 1 Sb at 2.73 Å", "S2": "3 Li (2 at 2.66 and 1 at 2.72 Å), 1 In at 2.66 Å and 2 Sb at 2.73 Å"}, "shortest_distances_of_other_pairs_Å": {"Li–Li": 3.81, "In–Sb": 3.81, "Li–In": 3.82, "Li–Sb": 3.82, "In–In": 3.82, "Sb–Sb": 3.82}, "lowest_mixture_of_other_formulas": [{"formula": "LiInS2", "space_group": "Pna2_1", "share_of_atoms": 0.5, "formation_energy_eV_per_atom": -1.134, "structure_is_from": "the Materials Project"}, {"formula": "LiSbS2", "space_group": "Pnma", "share_of_atoms": 0.5, "formation_energy_eV_per_atom": -0.787, "structure_is_from": "our own calculations"}], "energy_above_that_mixture_meV_per_atom": 60}, "notes_on_the_results": {"notes": ["Through its 6 S, Li1 shares edges with 6 Li, 4 In and 2 Sb, and corners with 6 Sb. Through its 6 S, Li2 shares edges with 6 Li, 2 In and 4 Sb, and corners with 6 In. Through its 6 S, In shares edges with 6 Li, 2 In and 4 Sb, and corners with 6 Li. Through its 6 S, Sb shares edges with 6 Li, 4 In and 2 Sb, and corners with 6 Li.", "The formation energy is relative to bcc Li, tetragonal In, rhombohedral Sb and orthorhombic S₈.", "No moments survive from a start with parallel spins.", "The band gap is indirect, from a point near k = (0.5, 0.14, 0) to the zone-boundary point k = (0.5, 0.5, −0.5). The least direct gap lies at the zone-boundary point k = (0.5, 0, 0). Here k is in the reciprocal axes of the conventional cell.", "Without spin–orbit coupling, a narrow gap in r²SCAN of a compound of Sb, Te, Hg or Tl can be too wide as well as too narrow."]}, "run_times": {"relaxation_and_ground_state": ["The learned potential PET-MAD, first guess at the structure, which DFT may not use (8 atoms): 10 s on 4 vCPUs (Intel Xeon).", "r²SCAN single point, 3 runs (8 atoms): from 4 s (36 k-points) to 8 s (240 k-points) on 4 vCPUs (Intel Xeon), summing to 19 s.", "r²SCAN relaxation (8 atoms, 120 k-points, 5 steps): 5 s on 16 vCPUs (Intel Xeon).", "r²SCAN single point with band energies, 3 runs (8 atoms, 54 k-points): from 5 s (bands at 9 k-points) to 9 s (bands at 58 k-points) on 4 vCPUs (Intel Xeon), summing to 23 s.", "r²SCAN+SOC single point with band energies (8 atoms, 36 k-points, bands at 13 k-points): 8 s on 4 vCPUs (Intel Xeon).", "Together these used 5.3 vCPU-minutes."]}}